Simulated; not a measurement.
{"formula": "CaV2O6", "space_group": "C2/m", "property": "the electronic and static permittivities, Born charges and optical vibrations at Γ", "method": {"name": "the dielectric response, starting from the crystal as relaxed in PBE0", "program": "our DFT code", "run_in": "PBE0", "as_run": ["Our DFT code calculated the response to a field and the vibrations at Γ by perturbation theory in PBE0, for the relaxed crystal. The force constants come from a coarser k-mesh than usual, and are corrected by the change that r²SCAN shows between the two."], "by_quantity": ["birefringence: PBE0, of the electrons alone, at long wavelengths; in size", "refractive index: PBE0, of the electrons alone, at long wavelengths"], "in_general": "Perturbation theory gives the electronic permittivity and, except in most magnets, the Born charges. Where it can't take the ground state's functional, another stands in. Harmonic vibrations give the ions' part. Against measurements, r²SCAN's electronic permittivity was typically 5% off (HSE06's 2%), at worst 31% high or 66% low, and the top frequency 3%. Across 120 crystals, r²SCAN's static permittivity was typically 4% off below 20, and 21% above. Our DFT code gives the electrons' response and force constants. A repeat uses VASP. Our own scripts take slopes where runs give only forces or Berry phases, impose symmetry and sum rules, find the modes, and apply Gonze and Lee's formulas."}, "notes": ["Our DFT code calculated the response to a field and the vibrations at Γ by perturbation theory in PBE0, for the relaxed crystal. The force constants come from a coarser k-mesh than usual, and are corrected by the change that r²SCAN shows between the two."], "structure": {"cell": {"a": 10.699, "b": 3.632, "c": 7.137, "beta": 100.93}, "sites": [["Ca", "2a", 0, 0, 0], ["V", "4i", 0.2529, 0, 0.6761], ["O", "4i", 0.1264, 0, 0.7659], ["O", "4i", 0.2374, 0, 0.3968], ["O", "4i", 0.3802, 0, 0.8508]], "relaxed_in": "PBE0", "starting_structure": "a calculated one from the Materials Project"}, "values": {"electronic_permittivity": 3.26, "static_permittivity": 10.0, "refractive_index": 1.805, "birefringence": 0.177, "lowest_optical_vibration_at_Γ_in_cm⁻¹": 80, "highest_vibration_at_Γ_without_the_longitudinal_shift_in_cm⁻¹": 1052, "highest_vibration_at_Γ_with_the_longitudinal_shift_in_cm⁻¹": 1103}, "notes_on_the_results": {"notes": ["Electronic permittivity ε∞, with the ions held: 3.60 along b, and from 2.96 to 3.21 in the plane of a and c, with a mean of 3.26. Well below the gap and above the vibrations, the mean gives a refractive index of 1.805, and the birefringence is 0.177.", "Born charges in e, as means over directions: Ca +2.96 (principal values +2.42, +3.13 and +3.32), V +4.21 (principal values +3.24, +3.80 and +5.59), O1 −1.48 (principal values −3.11, −0.79 and −0.55), O2 −2.28 (principal values −4.54, −1.92 and −0.38), O3 −1.93 (principal values −3.60, −1.47 and −0.71).", "Static permittivity, with the ions free and the cell held: 14.6 along b, and from 6.61 to 8.61 in the plane of a and c, with a mean of 9.95. Of the 6.70 that the ions add to the mean, 1.65 comes from the vibration at 333 cm⁻¹ (kinetic energy 75% O and 18% Ca), 1.36 from that at 203 cm⁻¹ (80% Ca and 16% O) and 1.18 from that at 487 cm⁻¹ (91% O). The lowest vibration that adds 0.1 or more is at 131 cm⁻¹ (95% O), and adds 0.19. The polar vibrations' mean frequency, weighted by what each adds and taken over inverse squares, is 269 cm⁻¹.", "Optical vibrations at Γ, without the longitudinal shift, run from 80 to 1052 cm⁻¹, and number 24. The lowest one's kinetic energy is 79% O and 21% V, and the highest one's 80% O and 20% V. With the field that a long polar wave brings, the highest frequency in any direction is 1103 cm⁻¹, and that vibration's kinetic energy is 73% O and 27% V."]}, "run_times": {"this_calculation": ["Our DFT code, PBE0 DFPT Γ-point phonons with their ground state (9 atoms, 45 k-points): 10 min on 16 vCPUs (AMD EPYC).", "Our DFT code, r²SCAN DFPT Γ-point phonons with their ground state, 2 runs (9 atoms): 8 s (45 k-points) and 13 s (80 k-points) on 16 vCPUs.", "Our DFT code, PBE0 single point (9 atoms, 24 k-points): 8 s on 16 vCPUs (Intel Xeon).", "Our DFT code, PBE0 DFPT permittivity and Born charges with their ground state (9 atoms, 24 k-points): 3.5 min on 16 vCPUs (AMD EPYC).", "Together these used 3.8 vCPU-hours."]}}